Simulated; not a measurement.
{"formula": "PbSe", "space_group": "P6_3mc", "property": "refractive index and optical absorption", "method": {"name": "r²SCAN+rVV10 by independent particles, moved to HSE06's gap, without excitons, local fields, phonons or spin–orbit coupling", "program": "dft", "known_error": "In our test on PbTe, whose gap spin–orbit coupling nearly closes, this method falsely made it a solar cell of 28% efficiency."}, "notes": ["Coordinates of k are in the reciprocal axes of the conventional cell.", "The remaining notes are on the crystal's structure and ground state.", "Without spin–orbit coupling, the gap in r²SCAN+rVV10 of a compound of Pb, Bi or Po can be far wider than the real one, as it is in PbTe and Bi₂Te₃.", "With spin–orbit coupling a gap in r²SCAN+rVV10 is usually too narrow, so it needn't be nearer the real one than the gap without."], "caution": "Some of these results are doubtful; see the notes after them.", "structure": {"cell": {"a": 4.234, "c": 7.625}, "sites": [["Pb", "2a", 0, 0, 0], ["Se", "2b", "1/3", "2/3", 0.2243]], "relaxed_in": "r²SCAN+rVV10", "starting_structure": "a calculated one from the Alexandria database"}, "values": {"refractive_index_at_long_wavelengths": 3.7, "electronic_permittivity": 13.7, "refractive_index_at_589_nm": 4.86, "refractive_index_at_589_nm_by_polarisation": {"across c": 4.66, "along c": 5.24}, "birefringence_at_long_wavelengths": 0.346, "birefringence_at_589_nm": 0.583, "abbe_number": null, "onset_of_direct_absorption_at_1_per_μm_eV": 0.75, "onset_above_band_gap_eV": 0.3, "onset_of_direct_absorption_at_10_per_μm_eV": 2.05, "direct_absorption_at_589_nm_per_μm": 14, "efficiency_of_an_ideal_solar_cell_0.5_μm_thick_by_direct_absorption_percent": 9.4}, "measured": ["Measured on PbSe (rock-salt, Fm-3m): electronic permittivity 25.2.", "Measured on PbSe (cubic, Fm-3m): electronic permittivity 24.", "Measured on PbSe (Fm-3m): refractive index 4.59 (at 3000 nm, average of several specimens, reflection).", "Measured on PbSe (Fm-3m): refractive index 4.65 (at 1240 nm).", "Measured on PbSe (Fm-3m): refractive index 4.624 (at 1060 nm).", "Measured on PbSe (Fm-3m): refractive index 4.49 (at 25000 nm).", "Measured on PbSe (Fm-3m): refractive index 4.6 (at 3000 nm).", "Measured on PbSe (NaCl-type, Fm-3m): refractive index 4.54 (at 6000 nm).", "Measured on PbSe (Fm-3m): refractive index 4.74 (at 10420 nm)."], "ground_state": {"method": "r²SCAN+rVV10", "program": "dft", "energy_above_hull_meV_per_atom": 56, "magnetic_order": "none"}, "notes_on_the_results": {"notes": ["Spin–orbit coupling takes much of HSE06's gap, so this spectrum, which lacks it, may be far from the real one.", "Every transition is moved up by 0.06 eV, which makes the least direct gap 0.75 eV, as in HSE06. The band gap in HSE06 is 0.45 eV, and without phonons nothing is absorbed between the two.", "The transition across r²SCAN+rVV10's least direct gap, at a point near k = (0.03, 0, 0), is allowed: its Kane energy 2|p|²/m is 2.5 eV, as a mean over polarisations (0.89 across c and 5.8 along c).", "The polarisations' onsets lie close together: their spread, from where one reaches 1 per μm to where all do, is 0.04 eV.", "Up to 8 eV, the mean ε₂, smoothed, has peaks of 1.4 at 0.9 eV and 27 at 3.0 eV.", "Light of 589 nm lies above the direct gap, so the index there is the real part of a complex one, which we haven't tested and which can change fast with the wavelength. The mean index rises by 0.4701 from 656 to 486 nm, for an Abbe number of 8.2, which doesn't count, since the crystal absorbs at or near those wavelengths.", "Sunlight (AM1.5G) offers 66.8 mA/cm² above the band gap of 0.45 eV, of which a film 500 nm thick on a mirror, with no reflection at its front, absorbs 52.5. With only the radiative loss of a perfect absorber with that gap, a film's efficiency would be 9.4%.", "Spin–orbit coupling, which is left out, narrows the least direct gap by 0.58 eV, and may move the onsets by as much. A solar cell's efficiency could be far from this one.", "Spin–orbit coupling may invert these bands, which would make this spectrum's edge false.", "The onsets share the error of HSE06's gap. In our tests on 27 semiconductors to which it gave under 1 eV, HSE06 missed the measured gap by 0.2 eV on average.", "The remaining notes are on the crystal's structure and ground state.", "The crystal lies 56 meV per atom above another structure of this formula, a measured one (COD 9011360) in space group Fm-3m."]}, "run_times": {"this_property": ["HSE06 single point with band energies (4 atoms, 196 k-points, bands at 5 k-points): 79 s on 16 vCPUs (Intel Xeon).", "r²SCAN+rVV10 single point with independent-particle optics, 2 runs (4 atoms, 405 k-points): 9 s (1 k-point for the optics, 8 empty bands) and 2.0 min (22 empty bands) on 4 vCPUs (AMD EPYC).", "Together these used 30 vCPU-minutes."]}}